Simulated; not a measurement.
{"material": "amorphous P₀.₉Hf₀.₁O₂.₄₅ on GaN", "family": "amorphous insulators on GaN and silicon carbide", "design": {"channel": "GaN", "host": "P", "guest": "Hf", "share": 0.1, "nitrogen": 0}, "what": "one periodic stack of amorphous P₀.₉Hf₀.₁O₂.₄₅ and GaN(0001), with two interfaces", "formula": "Ga120Hf3H18N120O90P30", "method": "Quenched from the melt with the learned potential PET-MAD, and partly relaxed in r²SCAN with the channel's inner planes held. The barriers use this stack's line-up, HSE06 edges for the channel, and dielectric-dependent PBE0 edges for the vibrating glass. The channel is two mirrored halves, whose backs are capped with hydrogen and face each other across a gap.", "check_against_measurements": {"summary": "Barriers for holes were compared with 18 photoemission values from three groups, mostly of simple oxides on GaN. A change of insulator within one group's values was 0.63 eV off, against 1.03 eV for predicting no change, but among the metal oxides alone it was hardly better than predicting no change. Barriers for electrons failed the same check (1.6 eV off, no better than no change), and oxynitrides, the interface's own dipole and the other properties are unchecked.", "properties": {"barrier for holes": {"bar": "missed, with an error in a change of 0.63 eV, where 0.5 was allowed and predicting no change gives 1.03", "least_change_taken_as_resolved": "0.65 eV"}}, "failed": {"barrier for electrons": "an error in a change of 1.63 eV, against a bar of 0.50 and 1.60 for predicting no change"}}, "known_limit": "Against 12 measured cases on GaN and SiC, ten of this method's conduction edges were within about 0.8 eV, as often high as low. MgO's was about 3 eV too low, and that of an oxide of Al and Ti 1.5 eV too high. So a change in the barrier for electrons between insulators was no better than predicting none.", "caveats": ["By our own rule, a cell is partly crystallised if its cations' strongest Bragg peak is over half a perfect crystal's. Glassy ones have 0.15 to 0.4 of it, and some lie between.", "The hybrid's gaps of these glasses can miss those of real films by about 2 eV either way. Silica's is 9.9 eV against a measured 8.9 (Afanas'ev and Stesmans, 2000), and MgO's barriers on GaN are 2.3 eV for holes and 0.1 for electrons, against a measured 1.2 and 2.8 (Supardan and colleagues, 2019)."], "quench_ps": 13.8, "partly_crystallised": false, "strongest_bragg_peak_of_the_cations": 0.296, "barriers_ev": {"electrons": null, "holes": null}, "r2scan_gap_at_one_k_point_ev": 0.043, "largest_force_left_ev_angstrom": 0.167, "structure_from_learned_potential": {"lattice_angstrom": [[9.567, 5.524, 0.0], [-9.567, 5.524, 0.0], [0.0, 0.0, 51.054]], "sites_fractional": [["Ga", 0.0036, 0.5139, 0.551], ["Ga", 0.1672, 0.8335, 0.5503], ["Ga", 0.0029, 0.9979, 0.5502], ["Ga", 0.171, 0.3366, 0.5474], ["Ga", 0.3401, 0.6673, 0.5465], ["Ga", 0.336, 0.165, 0.5479], ["Ga", 0.4996, 0.4929, 0.5486], ["Ga", 0.6662, 0.8311, 0.5484], ["Ga", 0.4997, 0.0001, 0.5486], ["Ga", 0.6631, 0.3299, 0.5484], ["Ga", 0.8364, 0.6613, 0.5535], ["Ga", 0.8366, 0.1775, 0.5524], ["N", 0.1732, 0.6709, 0.5367], ["N", 0.3327, 0.9987, 0.5357], ["N", 0.1672, 0.1661, 0.5377], ["N", 0.3381, 0.4992, 0.5349], ["N", 0.5039, 0.8365, 0.5362], ["N", 0.4985, 0.3284, 0.5349], ["N", 0.6686, 0.6636, 0.5376], ["N", 0.837, 0.0061, 0.5398], ["N", 0.6689, 0.1653, 0.5374], ["N", 0.8281, 0.4943, 0.5366], ["N", 0.9983, 0.8313, 0.5376], ["N", 0.0025, 0.3406, 0.5383], ["Ga", 0.1667, 0.6672, 0.4987], ["Ga", 0.3329, 0.9994, 0.4983], ["Ga", 0.1669, 0.1662, 0.4988], ["Ga", 0.3345, 0.4997, 0.4976], ["Ga", 0.5006, 0.8341, 0.4981], ["Ga", 0.5001, 0.3328, 0.4978], ["Ga", 0.6676, 0.6654, 0.4993], ["Ga", 0.8344, 0.0019, 0.4997], ["Ga", 0.6674, 0.1669, 0.499], ["Ga", 0.8326, 0.4999, 0.499], ["Ga", 0.9991, 0.8319, 0.4994], ["Ga", 0.9994, 0.3348, 0.4995], ["N", 0.0, 0.5, 0.4862], ["N", 0.1667, 0.8333, 0.4862], ["N", 0.0, 0.0, 0.4862], ["N", 0.1667, 0.3333, 0.4862], ["N", 0.3333, 0.6667, 0.4862], ["N", 0.3333, 0.1667, 0.4862], ["N", 0.5, 0.5, 0.4862], ["N", 0.6667, 0.8333, 0.4862], ["N", 0.5, 0.0, 0.4862], ["N", 0.6667, 0.3333, 0.4862], ["N", 0.8333, 0.6667, 0.4862], ["N", 0.8333, 0.1667, 0.4862], ["Ga", 0.0, 0.5, 0.4478], ["Ga", 0.1667, 0.8333, 0.4478], ["Ga", 0.0, 0.0, 0.4478], ["Ga", 0.1667, 0.3333, 0.4478], ["Ga", 0.3333, 0.6667, 0.4478], ["Ga", 0.3333, 0.1667, 0.4478], ["Ga", 0.5, 0.5, 0.4478], ["Ga", 0.6667, 0.8333, 0.4478], ["Ga", 0.5, 0.0, 0.4478], ["Ga", 0.6667, 0.3333, 0.4478], ["Ga", 0.8333, 0.6667, 0.4478], ["Ga", 0.8333, 0.1667, 0.4478], ["N", 0.1667, 0.6667, 0.4353], ["N", 0.3333, 1.0, 0.4353], ["N", 0.1667, 0.1667, 0.4353], ["N", 0.3333, 0.5, 0.4353], ["N", 0.5, 0.8333, 0.4353], ["N", 0.5, 0.3333, 0.4353], ["N", 0.6667, 0.6667, 0.4353], ["N", 0.8333, 1.0, 0.4353], ["N", 0.6667, 0.1667, 0.4353], ["N", 0.8333, 0.5, 0.4353], ["N", 0.0, 0.8333, 0.4353], ["N", 1.0, 0.3333, 0.4353], ["Ga", 0.1667, 0.6667, 0.397], ["Ga", 0.3333, 1.0, 0.397], ["Ga", 0.1667, 0.1667, 0.397], ["Ga", 0.3333, 0.5, 0.397], ["Ga", 0.5, 0.8333, 0.397], ["Ga", 0.5, 0.3333, 0.397], ["Ga", 0.6667, 0.6667, 0.397], ["Ga", 0.8333, 1.0, 0.397], ["Ga", 0.6667, 0.1667, 0.397], ["Ga", 0.8333, 0.5, 0.397], ["Ga", 0.0, 0.8333, 0.397], ["Ga", 1.0, 0.3333, 0.397], ["N", 0.0, 0.5, 0.3844], ["N", 0.1667, 0.8333, 0.3844], ["N", 0.0, 0.0, 0.3844], ["N", 0.1667, 0.3333, 0.3844], ["N", 0.3333, 0.6667, 0.3844], ["N", 0.3333, 0.1667, 0.3844], ["N", 0.5, 0.5, 0.3844], ["N", 0.6667, 0.8333, 0.3844], ["N", 0.5, 0.0, 0.3844], ["N", 0.6667, 0.3333, 0.3844], ["N", 0.8333, 0.6667, 0.3844], ["N", 0.8333, 0.1667, 0.3844], ["Ga", 0.0, 0.5, 0.3461], ["Ga", 0.1667, 0.8333, 0.3461], ["Ga", 0.0, 0.0, 0.3461], ["Ga", 0.1667, 0.3333, 0.3461], ["Ga", 0.3333, 0.6667, 0.3461], ["Ga", 0.3333, 0.1667, 0.3461], ["Ga", 0.5, 0.5, 0.3461], ["Ga", 0.6667, 0.8333, 0.3461], ["Ga", 0.5, 0.0, 0.3461], ["Ga", 0.6667, 0.3333, 0.3461], ["Ga", 0.8333, 0.6667, 0.3461], ["Ga", 0.8333, 0.1667, 0.3461], ["N", 0.1667, 0.6667, 0.3335], ["N", 0.3333, 1.0, 0.3335], ["N", 0.1667, 0.1667, 0.3335], ["N", 0.3333, 0.5, 0.3335], ["N", 0.5, 0.8333, 0.3335], ["N", 0.5, 0.3333, 0.3335], ["N", 0.6667, 0.6667, 0.3335], ["N", 0.8333, 1.0, 0.3335], ["N", 0.6667, 0.1667, 0.3335], ["N", 0.8333, 0.5, 0.3335], ["N", 0.0, 0.8333, 0.3335], ["N", 1.0, 0.3333, 0.3335], ["H", 0.3333, 1.0, 0.3136], ["H", 0.1667, 0.1667, 0.3136], ["H", 0.3333, 0.5, 0.3136], ["H", 0.5, 0.8333, 0.3136], ["H", 0.6667, 0.6667, 0.3136], ["H", 0.6667, 0.1667, 0.3136], ["H", 0.8333, 0.5, 0.3136], ["H", 0.0, 0.8333, 0.3136], ["H", 1.0, 0.3333, 0.3136], ["Ga", 0.0005, 0.5018, 0.9992], ["Ga", 0.1688, 0.8369, 0.0], ["Ga", 0.0014, 0.0026, 0.9995], ["Ga", 0.1724, 0.3382, 1.0], ["Ga", 0.3339, 0.667, 0.0006], ["Ga", 0.333, 0.1659, 0.0006], ["Ga", 0.5039, 0.5009, 0.0018], ["Ga", 0.6659, 0.8321, 0.0002], ["Ga", 0.5053, 0.0025, 0.0013], ["Ga", 0.671, 0.3404, 0.9985], ["Ga", 0.8361, 0.6738, 0.0018], ["Ga", 0.8304, 0.1657, 0.0006], ["N", 0.1663, 0.6688, 0.0114], ["N", 0.3365, 0.0006, 0.0126], ["N", 0.1672, 0.1696, 0.0123], ["N", 0.3329, 0.5011, 0.0144], ["N", 0.4988, 0.8314, 0.0131], ["N", 0.4986, 0.3298, 0.0125], ["N", 0.6684, 0.6695, 0.0135], ["N", 0.8354, 0.9989, 0.0128], ["N", 0.6679, 0.1713, 0.0136], ["N", 0.837, 0.5058, 0.0124], ["N", 0.0037, 0.8381, 0.0128], ["N", 0.0012, 0.3342, 0.011], ["Ga", 0.1666, 0.6669, 0.0504], ["Ga", 0.3341, 0.0001, 0.0509], ["Ga", 0.1666, 0.1672, 0.0507], ["Ga", 0.333, 0.5001, 0.0515], ["Ga", 0.4999, 0.8327, 0.051], ["Ga", 0.5001, 0.3325, 0.0508], ["Ga", 0.6668, 0.6675, 0.0513], ["Ga", 0.8339, 0.9996, 0.0507], ["Ga", 0.667, 0.1676, 0.051], ["Ga", 0.8335, 0.5001, 0.0506], ["Ga", 0.0007, 0.8343, 0.051], ["Ga", 0.0003, 0.3334, 0.0502], ["N", 0.0, 0.5, 0.0634], ["N", 0.1667, 0.8333, 0.0634], ["N", 0.0, 0.0, 0.0634], ["N", 0.1667, 0.3333, 0.0634], ["N", 0.3333, 0.6667, 0.0634], ["N", 0.3333, 0.1667, 0.0634], ["N", 0.5, 0.5, 0.0634], ["N", 0.6667, 0.8333, 0.0634], ["N", 0.5, 0.0, 0.0634], ["N", 0.6667, 0.3333, 0.0634], ["N", 0.8333, 0.6667, 0.0634], ["N", 0.8333, 0.1667, 0.0634], ["Ga", 0.0, 0.5, 0.1017], ["Ga", 0.1667, 0.8333, 0.1017], ["Ga", 0.0, 0.0, 0.1017], ["Ga", 0.1667, 0.3333, 0.1017], ["Ga", 0.3333, 0.6667, 0.1017], ["Ga", 0.3333, 0.1667, 0.1017], ["Ga", 0.5, 0.5, 0.1017], ["Ga", 0.6667, 0.8333, 0.1017], ["Ga", 0.5, 0.0, 0.1017], ["Ga", 0.6667, 0.3333, 0.1017], ["Ga", 0.8333, 0.6667, 0.1017], ["Ga", 0.8333, 0.1667, 0.1017], ["N", 0.1667, 0.6667, 0.1143], ["N", 0.3333, 1.0, 0.1143], ["N", 0.1667, 0.1667, 0.1143], ["N", 0.3333, 0.5, 0.1143], ["N", 0.5, 0.8333, 0.1143], ["N", 0.5, 0.3333, 0.1143], ["N", 0.6667, 0.6667, 0.1143], ["N", 0.8333, 1.0, 0.1143], ["N", 0.6667, 0.1667, 0.1143], ["N", 0.8333, 0.5, 0.1143], ["N", 0.0, 0.8333, 0.1143], ["N", 1.0, 0.3333, 0.1143], ["Ga", 0.1667, 0.6667, 0.1526], ["Ga", 0.3333, 1.0, 0.1526], ["Ga", 0.1667, 0.1667, 0.1526], ["Ga", 0.3333, 0.5, 0.1526], ["Ga", 0.5, 0.8333, 0.1526], ["Ga", 0.5, 0.3333, 0.1526], ["Ga", 0.6667, 0.6667, 0.1526], ["Ga", 0.8333, 1.0, 0.1526], ["Ga", 0.6667, 0.1667, 0.1526], ["Ga", 0.8333, 0.5, 0.1526], ["Ga", 0.0, 0.8333, 0.1526], ["Ga", 1.0, 0.3333, 0.1526], ["N", 0.0, 0.5, 0.1652], ["N", 0.1667, 0.8333, 0.1652], ["N", 0.0, 0.0, 0.1652], ["N", 0.1667, 0.3333, 0.1652], ["N", 0.3333, 0.6667, 0.1652], ["N", 0.3333, 0.1667, 0.1652], ["N", 0.5, 0.5, 0.1652], ["N", 0.6667, 0.8333, 0.1652], ["N", 0.5, 0.0, 0.1652], ["N", 0.6667, 0.3333, 0.1652], ["N", 0.8333, 0.6667, 0.1652], ["N", 0.8333, 0.1667, 0.1652], ["Ga", 0.0, 0.5, 0.2035], ["Ga", 0.1667, 0.8333, 0.2035], ["Ga", 0.0, 0.0, 0.2035], ["Ga", 0.1667, 0.3333, 0.2035], ["Ga", 0.3333, 0.6667, 0.2035], ["Ga", 0.3333, 0.1667, 0.2035], ["Ga", 0.5, 0.5, 0.2035], ["Ga", 0.6667, 0.8333, 0.2035], ["Ga", 0.5, 0.0, 0.2035], ["Ga", 0.6667, 0.3333, 0.2035], ["Ga", 0.8333, 0.6667, 0.2035], ["Ga", 0.8333, 0.1667, 0.2035], ["N", 0.1667, 0.6667, 0.216], ["N", 0.3333, 1.0, 0.216], ["N", 0.1667, 0.1667, 0.216], ["N", 0.3333, 0.5, 0.216], ["N", 0.5, 0.8333, 0.216], ["N", 0.5, 0.3333, 0.216], ["N", 0.6667, 0.6667, 0.216], ["N", 0.8333, 1.0, 0.216], ["N", 0.6667, 0.1667, 0.216], ["N", 0.8333, 0.5, 0.216], ["N", 0.0, 0.8333, 0.216], ["N", 1.0, 0.3333, 0.216], ["H", 0.3333, 1.0, 0.236], ["H", 0.1667, 0.1667, 0.236], ["H", 0.3333, 0.5, 0.236], ["H", 0.5, 0.8333, 0.236], ["H", 0.6667, 0.6667, 0.236], ["H", 0.6667, 0.1667, 0.236], ["H", 0.8333, 0.5, 0.236], ["H", 0.0, 0.8333, 0.236], ["H", 1.0, 0.3333, 0.236], ["P", 0.3407, 0.5225, 0.9561], ["P", 0.0111, 0.9504, 0.7014], ["O", 0.2791, 0.5171, 0.6237], ["O", 0.6367, 0.3357, 0.584], ["O", 0.3627, 0.1613, 0.8909], ["O", 0.0413, 0.983, 0.5853], ["O", 0.3746, 0.4991, 0.8159], ["O", 0.5229, 0.1609, 0.9262], ["O", 0.4889, 0.7843, 0.8692], ["O", 0.1739, 0.5221, 0.796], ["P", 0.5008, 0.2507, 0.9069], ["P", 0.5563, 0.9234, 0.858], ["O", 0.4715, 0.3605, 0.9218], ["O", 0.9929, 0.5019, 0.9622], ["O", 0.1577, 0.4551, 0.8448], ["O", 0.2017, 0.3661, 0.5833], ["O", 0.1839, 0.2874, 0.6627], ["O", 0.2218, 0.3764, 0.9636], ["O", 0.8863, 0.4241, 0.6204], ["P", 0.2264, 0.4445, 0.8212], ["O", 0.3714, 0.0557, 0.6982], ["Hf", 0.6967, 0.1687, 0.9025], ["O", 0.7132, 0.9849, 0.8475], ["O", 0.0135, 0.8246, 0.8362], ["O", 0.3492, 0.5229, 0.7477], ["O", 0.4894, 0.0085, 0.5845], ["P", 0.2348, 0.5067, 0.5941], ["O", 0.1153, 0.9181, 0.6854], ["O", 0.9394, 0.0719, 0.75], ["O", 0.6445, 0.6075, 0.9294], ["P", 0.8556, 0.4093, 0.9476], ["O", 0.975, 0.6398, 0.575], ["O", 0.3589, 0.739, 0.7299], ["O", 0.2247, 0.413, 0.7073], ["O", 0.4893, 0.9373, 0.8308], ["O", 0.307, 0.1366, 0.9642], ["P", 0.5063, 0.3256, 0.5974], ["O", 0.9485, 0.0216, 0.8034], ["O", 0.5447, 0.0006, 0.9665], ["P", 0.7238, 0.5725, 0.9509], ["O", 0.0974, 0.5697, 0.7205], ["O", 0.1577, 0.0985, 0.8352], ["O", 0.6074, 0.6827, 0.6266], ["O", 0.2282, 0.883, 0.5851], ["O", 0.3576, 0.0111, 0.6264], ["O", 0.4159, 0.36, 0.7228], ["O", 0.6375, 0.8132, 0.5842], ["P", 0.5039, 0.5128, 0.9123], ["O", 0.9998, 0.315, 0.6801], ["O", 0.5193, 0.5403, 0.8848], ["O", 0.2311, 0.542, 0.6696], ["P", 0.6717, 0.9944, 0.9552], ["O", 0.6317, 0.4625, 0.9706], ["O", 0.405, 0.7192, 0.7773], ["O", 0.1476, 0.184, 0.8997], ["O", 0.3588, 0.6344, 0.5817], ["O", 0.812, 0.1153, 0.9658], ["P", 0.3632, 0.9339, 0.8165], ["Hf", 0.9608, 0.1484, 0.6538], ["O", 0.8379, 0.2341, 0.5872], ["O", 0.304, 0.6347, 0.9634], ["Hf", 0.0157, 0.6277, 0.612], ["O", 0.8333, 0.886, 0.6142], ["O", 0.8285, 0.7048, 0.9651], ["O", 0.1475, 0.0546, 0.7685], ["P", 0.198, 0.7021, 0.732], ["O", 0.6709, 0.0082, 0.9258], ["O", 0.752, 0.6642, 0.589], ["P", 0.0881, 0.1078, 0.7486], ["O", 0.7938, 0.1685, 0.6365], ["O", 0.1783, 0.6995, 0.7641], ["O", 0.1078, 0.5276, 0.5895], ["O", 0.806, 0.5138, 0.9353], ["O", 0.1458, 0.9687, 0.8764], ["O", 0.2637, 0.7677, 0.8104], ["P", 0.134, 0.952, 0.8447], ["P", 0.1988, 0.0871, 0.8973], ["O", 0.435, 0.748, 0.6454], ["P", 0.0443, 0.1324, 0.8206], ["P", 0.4514, 0.6922, 0.7472], ["P", 0.2847, 0.6289, 0.6443], ["O", 0.0037, 0.8037, 0.621], ["O", 0.0539, 0.0521, 0.6325], ["P", 0.3625, 0.0052, 0.5981], ["O", 0.0438, 0.0088, 0.9633], ["O", 0.6271, 0.3143, 0.8893], ["P", 0.1748, 0.0054, 0.9543], ["O", 0.0253, 0.2969, 0.6223], ["O", 0.8842, 0.9529, 0.8768], ["O", 0.6955, 0.9021, 0.6554], ["O", 0.1714, 0.872, 0.964], ["O", 0.6616, 0.8558, 0.9641], ["O", 0.1826, 0.2789, 0.7482], ["O", 0.3985, 0.0224, 0.7937], ["P", 0.995, 0.9333, 0.6134], ["O", 0.374, 0.1587, 0.5851], ["O", 0.4662, 0.4234, 0.5827], ["P", 0.3062, 0.3862, 0.7308], ["P", 0.855, 0.0544, 0.8646], ["O", 0.7459, 0.3128, 0.9672], ["P", 0.5865, 0.7538, 0.6551], ["P", 0.7021, 0.7534, 0.6027], ["O", 0.8623, 0.3329, 0.9241], ["P", 0.8813, 0.2802, 0.6161], ["O", 0.2636, 0.8061, 0.6787], ["O", 0.9591, 0.0223, 0.6825], ["O", 0.1862, 0.6741, 0.6338], ["O", 0.9705, 0.1588, 0.8446], ["O", 0.8435, 0.1619, 0.8821], ["O", 0.1386, 0.2817, 0.8093], ["P", 0.254, 0.9131, 0.6943], ["O", 0.1224, 0.0766, 0.7196], ["O", 0.1814, 0.998, 0.9236], ["O", 0.5015, 0.325, 0.6257], ["O", 0.906, 0.8289, 0.7158], ["P", 0.254, 0.6725, 0.787], ["O", 0.4776, 0.5612, 0.9697], ["O", 0.3807, 0.5266, 0.9261], ["O", 0.282, 0.9603, 0.8396], ["P", 0.1581, 0.3823, 0.68], ["O", 0.5458, 0.6484, 0.6754], ["O", 0.2027, 0.8399, 0.7245], ["O", 0.5622, 0.0413, 0.8752]]}, "structure_after_r2scan": {"lattice_angstrom": [[9.567, 5.524, 0.0], [-9.567, 5.524, 0.0], [0.0, 0.0, 51.054]], "sites_fractional": [["Ga", 0.0013, 0.5131, 0.5512], ["Ga", 0.1673, 0.8326, 0.5503], ["Ga", 0.0039, 0.9985, 0.5508], ["Ga", 0.1706, 0.3366, 0.5479], ["Ga", 0.3398, 0.666, 0.547], ["Ga", 0.3358, 0.1644, 0.5481], ["Ga", 0.4995, 0.4918, 0.5486], ["Ga", 0.6657, 0.8299, 0.5479], ["Ga", 0.4993, 0.999, 0.5485], ["Ga", 0.6628, 0.3292, 0.5486], ["Ga", 0.8365, 0.6597, 0.5535], ["Ga", 0.8362, 0.1777, 0.5521], ["N", 0.1728, 0.6695, 0.5371], ["N", 0.3323, 0.9982, 0.5358], ["N", 0.1675, 0.1663, 0.538], ["N", 0.3379, 0.4985, 0.5351], ["N", 0.5027, 0.835, 0.5361], ["N", 0.4982, 0.3274, 0.5349], ["N", 0.6687, 0.6624, 0.5375], ["N", 0.8372, 0.0057, 0.5399], ["N", 0.6679, 0.1645, 0.5373], ["N", 0.8273, 0.4935, 0.5365], ["N", 0.9985, 0.8315, 0.538], ["N", 0.0029, 0.341, 0.5383], ["Ga", 0.1668, 0.667, 0.4989], ["Ga", 0.3329, 0.9995, 0.4983], ["Ga", 0.1669, 0.1664, 0.499], ["Ga", 0.3345, 0.4997, 0.4978], ["Ga", 0.5002, 0.8339, 0.4982], ["Ga", 0.5001, 0.3327, 0.4978], ["Ga", 0.6675, 0.6651, 0.4993], ["Ga", 0.8347, 0.002, 0.4998], ["Ga", 0.6672, 0.1669, 0.499], ["Ga", 0.8324, 0.4998, 0.499], ["Ga", 0.999, 0.832, 0.4996], ["Ga", 0.9997, 0.3351, 0.4995], ["N", 0.0, 0.5, 0.4862], ["N", 0.1667, 0.8333, 0.4862], ["N", 0.0, 0.0, 0.4862], ["N", 0.1667, 0.3333, 0.4862], ["N", 0.3333, 0.6667, 0.4862], ["N", 0.3333, 0.1667, 0.4862], ["N", 0.5, 0.5, 0.4862], ["N", 0.6667, 0.8333, 0.4862], ["N", 0.5, 0.0, 0.4862], ["N", 0.6667, 0.3333, 0.4862], ["N", 0.8333, 0.6667, 0.4862], ["N", 0.8333, 0.1667, 0.4862], ["Ga", 0.0, 0.5, 0.4478], ["Ga", 0.1667, 0.8333, 0.4478], ["Ga", 0.0, 0.0, 0.4478], ["Ga", 0.1667, 0.3333, 0.4478], ["Ga", 0.3333, 0.6667, 0.4478], ["Ga", 0.3333, 0.1667, 0.4478], ["Ga", 0.5, 0.5, 0.4478], ["Ga", 0.6667, 0.8333, 0.4478], ["Ga", 0.5, 0.0, 0.4478], ["Ga", 0.6667, 0.3333, 0.4478], ["Ga", 0.8333, 0.6667, 0.4478], ["Ga", 0.8333, 0.1667, 0.4478], ["N", 0.1667, 0.6667, 0.4353], ["N", 0.3333, 1.0, 0.4353], ["N", 0.1667, 0.1667, 0.4353], ["N", 0.3333, 0.5, 0.4353], ["N", 0.5, 0.8333, 0.4353], ["N", 0.5, 0.3333, 0.4353], ["N", 0.6667, 0.6667, 0.4353], ["N", 0.8333, 1.0, 0.4353], ["N", 0.6667, 0.1667, 0.4353], ["N", 0.8333, 0.5, 0.4353], ["N", 0.0, 0.8333, 0.4353], ["N", 1.0, 0.3333, 0.4353], ["Ga", 0.1667, 0.6667, 0.397], ["Ga", 0.3333, 1.0, 0.397], ["Ga", 0.1667, 0.1667, 0.397], ["Ga", 0.3333, 0.5, 0.397], ["Ga", 0.5, 0.8333, 0.397], ["Ga", 0.5, 0.3333, 0.397], ["Ga", 0.6667, 0.6667, 0.397], ["Ga", 0.8333, 1.0, 0.397], ["Ga", 0.6667, 0.1667, 0.397], ["Ga", 0.8333, 0.5, 0.397], ["Ga", 0.0, 0.8333, 0.397], ["Ga", 1.0, 0.3333, 0.397], ["N", 0.0, 0.5, 0.3844], ["N", 0.1667, 0.8333, 0.3844], ["N", 0.0, 0.0, 0.3844], ["N", 0.1667, 0.3333, 0.3844], ["N", 0.3333, 0.6667, 0.3844], ["N", 0.3333, 0.1667, 0.3844], ["N", 0.5, 0.5, 0.3844], ["N", 0.6667, 0.8333, 0.3844], ["N", 0.5, 0.0, 0.3844], ["N", 0.6667, 0.3333, 0.3844], ["N", 0.8333, 0.6667, 0.3844], ["N", 0.8333, 0.1667, 0.3844], ["Ga", 0.0, 0.5, 0.3461], ["Ga", 0.1667, 0.8333, 0.3461], ["Ga", 0.0, 0.0, 0.3461], ["Ga", 0.1667, 0.3333, 0.3461], ["Ga", 0.3333, 0.6667, 0.3461], ["Ga", 0.3333, 0.1667, 0.3461], ["Ga", 0.5, 0.5, 0.3461], ["Ga", 0.6667, 0.8333, 0.3461], ["Ga", 0.5, 0.0, 0.3461], ["Ga", 0.6667, 0.3333, 0.3461], ["Ga", 0.8333, 0.6667, 0.3461], ["Ga", 0.8333, 0.1667, 0.3461], ["N", 0.1667, 0.6667, 0.3335], ["N", 0.3333, 1.0, 0.3335], ["N", 0.1667, 0.1667, 0.3335], ["N", 0.3333, 0.5, 0.3335], ["N", 0.5, 0.8333, 0.3335], ["N", 0.5, 0.3333, 0.3335], ["N", 0.6667, 0.6667, 0.3335], ["N", 0.8333, 1.0, 0.3335], ["N", 0.6667, 0.1667, 0.3335], ["N", 0.8333, 0.5, 0.3335], ["N", 0.0, 0.8333, 0.3335], ["N", 1.0, 0.3333, 0.3335], ["H", 0.3333, 1.0, 0.3136], ["H", 0.1667, 0.1667, 0.3136], ["H", 0.3333, 0.5, 0.3136], ["H", 0.5, 0.8333, 0.3136], ["H", 0.6667, 0.6667, 0.3136], ["H", 0.6667, 0.1667, 0.3136], ["H", 0.8333, 0.5, 0.3136], ["H", 0.0, 0.8333, 0.3136], ["H", 1.0, 0.3333, 0.3136], ["Ga", 0.9982, 0.5001, 0.9987], ["Ga", 0.1677, 0.8363, 1.0], ["Ga", 0.0007, 0.0022, 0.9997], ["Ga", 0.172, 0.3378, 1.0], ["Ga", 0.3322, 0.666, 0.0005], ["Ga", 0.332, 0.1653, 0.0004], ["Ga", 0.5046, 0.5015, 0.001], ["Ga", 0.6648, 0.8322, 0.9999], ["Ga", 0.5042, 0.0021, 0.0013], ["Ga", 0.6688, 0.3383, 0.999], ["Ga", 0.835, 0.6734, 0.0015], ["Ga", 0.8299, 0.1648, 0.0006], ["N", 0.1641, 0.6673, 0.0112], ["N", 0.3356, 0.0001, 0.0126], ["N", 0.1667, 0.1693, 0.0124], ["N", 0.3326, 0.5008, 0.0143], ["N", 0.4977, 0.8308, 0.0129], ["N", 0.4975, 0.3296, 0.0124], ["N", 0.668, 0.6702, 0.0133], ["N", 0.8345, 0.9985, 0.0127], ["N", 0.6678, 0.1705, 0.0137], ["N", 0.8356, 0.5049, 0.0122], ["N", 0.0027, 0.8373, 0.0128], ["N", 0.0006, 0.3339, 0.0109], ["Ga", 0.1661, 0.6666, 0.0504], ["Ga", 0.334, 0.0001, 0.0509], ["Ga", 0.1666, 0.1674, 0.0507], ["Ga", 0.333, 0.5, 0.0514], ["Ga", 0.4997, 0.8326, 0.0509], ["Ga", 0.4998, 0.3325, 0.0508], ["Ga", 0.6666, 0.6676, 0.0512], ["Ga", 0.8337, 0.9994, 0.0507], ["Ga", 0.6668, 0.1674, 0.0511], ["Ga", 0.8335, 0.5003, 0.0506], ["Ga", 0.0003, 0.8341, 0.051], ["Ga", 0.0003, 0.3334, 0.0502], ["N", 0.0, 0.5, 0.0634], ["N", 0.1667, 0.8333, 0.0634], ["N", 0.0, 0.0, 0.0634], ["N", 0.1667, 0.3333, 0.0634], ["N", 0.3333, 0.6667, 0.0634], ["N", 0.3333, 0.1667, 0.0634], ["N", 0.5, 0.5, 0.0634], ["N", 0.6667, 0.8333, 0.0634], ["N", 0.5, 0.0, 0.0634], ["N", 0.6667, 0.3333, 0.0634], ["N", 0.8333, 0.6667, 0.0634], ["N", 0.8333, 0.1667, 0.0634], ["Ga", 0.0, 0.5, 0.1017], ["Ga", 0.1667, 0.8333, 0.1017], ["Ga", 0.0, 0.0, 0.1017], ["Ga", 0.1667, 0.3333, 0.1017], ["Ga", 0.3333, 0.6667, 0.1017], ["Ga", 0.3333, 0.1667, 0.1017], ["Ga", 0.5, 0.5, 0.1017], ["Ga", 0.6667, 0.8333, 0.1017], ["Ga", 0.5, 0.0, 0.1017], ["Ga", 0.6667, 0.3333, 0.1017], ["Ga", 0.8333, 0.6667, 0.1017], ["Ga", 0.8333, 0.1667, 0.1017], ["N", 0.1667, 0.6667, 0.1143], ["N", 0.3333, 1.0, 0.1143], ["N", 0.1667, 0.1667, 0.1143], ["N", 0.3333, 0.5, 0.1143], ["N", 0.5, 0.8333, 0.1143], ["N", 0.5, 0.3333, 0.1143], ["N", 0.6667, 0.6667, 0.1143], ["N", 0.8333, 1.0, 0.1143], ["N", 0.6667, 0.1667, 0.1143], ["N", 0.8333, 0.5, 0.1143], ["N", 0.0, 0.8333, 0.1143], ["N", 1.0, 0.3333, 0.1143], ["Ga", 0.1667, 0.6667, 0.1526], ["Ga", 0.3333, 1.0, 0.1526], ["Ga", 0.1667, 0.1667, 0.1526], ["Ga", 0.3333, 0.5, 0.1526], ["Ga", 0.5, 0.8333, 0.1526], ["Ga", 0.5, 0.3333, 0.1526], ["Ga", 0.6667, 0.6667, 0.1526], ["Ga", 0.8333, 1.0, 0.1526], ["Ga", 0.6667, 0.1667, 0.1526], ["Ga", 0.8333, 0.5, 0.1526], ["Ga", 0.0, 0.8333, 0.1526], ["Ga", 1.0, 0.3333, 0.1526], ["N", 0.0, 0.5, 0.1652], ["N", 0.1667, 0.8333, 0.1652], ["N", 0.0, 0.0, 0.1652], ["N", 0.1667, 0.3333, 0.1652], ["N", 0.3333, 0.6667, 0.1652], ["N", 0.3333, 0.1667, 0.1652], ["N", 0.5, 0.5, 0.1652], ["N", 0.6667, 0.8333, 0.1652], ["N", 0.5, 0.0, 0.1652], ["N", 0.6667, 0.3333, 0.1652], ["N", 0.8333, 0.6667, 0.1652], ["N", 0.8333, 0.1667, 0.1652], ["Ga", 0.0, 0.5, 0.2035], ["Ga", 0.1667, 0.8333, 0.2035], ["Ga", 0.0, 0.0, 0.2035], ["Ga", 0.1667, 0.3333, 0.2035], ["Ga", 0.3333, 0.6667, 0.2035], ["Ga", 0.3333, 0.1667, 0.2035], ["Ga", 0.5, 0.5, 0.2035], ["Ga", 0.6667, 0.8333, 0.2035], ["Ga", 0.5, 0.0, 0.2035], ["Ga", 0.6667, 0.3333, 0.2035], ["Ga", 0.8333, 0.6667, 0.2035], ["Ga", 0.8333, 0.1667, 0.2035], ["N", 0.1667, 0.6667, 0.216], ["N", 0.3333, 1.0, 0.216], ["N", 0.1667, 0.1667, 0.216], ["N", 0.3333, 0.5, 0.216], ["N", 0.5, 0.8333, 0.216], ["N", 0.5, 0.3333, 0.216], ["N", 0.6667, 0.6667, 0.216], ["N", 0.8333, 1.0, 0.216], ["N", 0.6667, 0.1667, 0.216], ["N", 0.8333, 0.5, 0.216], ["N", 0.0, 0.8333, 0.216], ["N", 1.0, 0.3333, 0.216], ["H", 0.3333, 1.0, 0.236], ["H", 0.1667, 0.1667, 0.236], ["H", 0.3333, 0.5, 0.236], ["H", 0.5, 0.8333, 0.236], ["H", 0.6667, 0.6667, 0.236], ["H", 0.6667, 0.1667, 0.236], ["H", 0.8333, 0.5, 0.236], ["H", 0.0, 0.8333, 0.236], ["H", 1.0, 0.3333, 0.236], ["P", 0.3367, 0.5237, 0.9561], ["P", 0.964, 0.9524, 0.7069], ["O", 0.2794, 0.5132, 0.6246], ["O", 0.6335, 0.3334, 0.5841], ["O", 0.3466, 0.1659, 0.8902], ["O", 0.0456, 0.9927, 0.5864], ["O", 0.3701, 0.481, 0.8091], ["O", 0.5059, 0.1559, 0.9249], ["O", 0.448, 0.7774, 0.8568], ["O", 0.1642, 0.5213, 0.8011], ["P", 0.4882, 0.2486, 0.9056], ["P", 0.5331, 0.9268, 0.853], ["O", 0.4703, 0.3654, 0.9207], ["O", 0.9778, 0.4886, 0.9618], ["O", 0.1866, 0.4319, 0.8466], ["O", 0.1969, 0.3656, 0.5839], ["O", 0.1608, 0.2689, 0.6643], ["O", 0.2216, 0.3758, 0.9636], ["O", 0.8847, 0.4302, 0.62], ["P", 0.2301, 0.4317, 0.8196], ["O", 0.3136, 0.0467, 0.7036], ["Hf", 0.6801, 0.1611, 0.9014], ["O", 0.6914, 0.9853, 0.844], ["O", 0.997, 0.818, 0.837], ["O", 0.3214, 0.5338, 0.7457], ["O", 0.4863, 0.0036, 0.5844], ["P", 0.2356, 0.507, 0.595], ["O", 0.0537, 0.8942, 0.6925], ["O", 0.9641, 0.1667, 0.7526], ["O", 0.6413, 0.6114, 0.9296], ["P", 0.8398, 0.4007, 0.9471], ["O", 0.9723, 0.6361, 0.5757], ["O", 0.3327, 0.7559, 0.7343], ["O", 0.1794, 0.3794, 0.7099], ["O", 0.4837, 0.9816, 0.8278], ["O", 0.3031, 0.1353, 0.9641], ["P", 0.5027, 0.3224, 0.5975], ["O", 0.9301, 0.0133, 0.8016], ["O", 0.5404, 0.9999, 0.9663], ["P", 0.7208, 0.5749, 0.9509], ["O", 0.0745, 0.5658, 0.7253], ["O", 0.131, 0.0932, 0.8352], ["O", 0.6068, 0.6866, 0.6268], ["O", 0.2247, 0.8772, 0.5855], ["O", 0.3549, 0.0036, 0.6265], ["O", 0.431, 0.4206, 0.7164], ["O", 0.6284, 0.8045, 0.5834], ["P", 0.5022, 0.5185, 0.9121], ["O", 0.9823, 0.3178, 0.6781], ["O", 0.5193, 0.5525, 0.8848], ["O", 0.2369, 0.5306, 0.6716], ["P", 0.6687, 0.9962, 0.9551], ["O", 0.628, 0.4691, 0.971], ["O", 0.3867, 0.7167, 0.7797], ["O", 0.1283, 0.1798, 0.9019], ["O", 0.3601, 0.6321, 0.5822], ["O", 0.8082, 0.1184, 0.9656], ["P", 0.3377, 0.9397, 0.8158], ["Hf", 0.9279, 0.1361, 0.6539], ["O", 0.8389, 0.2453, 0.5861], ["O", 0.2953, 0.6325, 0.9634], ["Hf", 0.0197, 0.6319, 0.6128], ["O", 0.828, 0.8861, 0.6118], ["O", 0.8303, 0.7063, 0.9646], ["O", 0.1029, 0.0574, 0.7718], ["P", 0.1683, 0.6989, 0.7373], ["O", 0.6662, 0.0093, 0.9256], ["O", 0.7458, 0.6579, 0.5892], ["P", 0.0831, 0.1422, 0.7507], ["O", 0.7745, 0.1716, 0.6346], ["O", 0.1523, 0.6909, 0.7696], ["O", 0.1126, 0.5338, 0.5911], ["O", 0.7961, 0.5099, 0.9349], ["O", 0.1263, 0.97, 0.8769], ["O", 0.2567, 0.7691, 0.8144], ["P", 0.1126, 0.9489, 0.8456], ["P", 0.1843, 0.0878, 0.8982], ["O", 0.4328, 0.7423, 0.6477], ["P", 0.0273, 0.1283, 0.8185], ["P", 0.4305, 0.7022, 0.7482], ["P", 0.2833, 0.6194, 0.6461], ["O", 0.0003, 0.806, 0.6209], ["O", 0.0329, 0.0447, 0.6346], ["P", 0.3604, 0.0011, 0.5982], ["O", 0.0402, 0.0076, 0.9635], ["O", 0.6116, 0.3056, 0.8874], ["P", 0.1707, 0.0039, 0.9545], ["O", 0.0119, 0.29, 0.6228], ["O", 0.8699, 0.9585, 0.8719], ["O", 0.6977, 0.9172, 0.6518], ["O", 0.1679, 0.8706, 0.9639], ["O", 0.6614, 0.8586, 0.9638], ["O", 0.2315, 0.2855, 0.7495], ["O", 0.3394, 0.0033, 0.791], ["P", 0.9899, 0.9352, 0.6138], ["O", 0.3718, 0.1541, 0.5853], ["O", 0.4607, 0.4182, 0.5825], ["P", 0.3076, 0.4059, 0.7289], ["P", 0.8337, 0.0569, 0.8606], ["O", 0.7263, 0.3065, 0.9663], ["P", 0.5957, 0.7656, 0.6546], ["P", 0.6969, 0.7495, 0.602], ["O", 0.8431, 0.3232, 0.9234], ["P", 0.8738, 0.2838, 0.6155], ["O", 0.2192, 0.8039, 0.6841], ["O", 0.9263, 0.0259, 0.686], ["O", 0.1814, 0.6638, 0.6375], ["O", 0.9441, 0.1612, 0.8397], ["O", 0.824, 0.1635, 0.8785], ["O", 0.1247, 0.2742, 0.8065], ["P", 0.1972, 0.9014, 0.7007], ["O", 0.0894, 0.0788, 0.723], ["O", 0.176, 0.9976, 0.9237], ["O", 0.4979, 0.3234, 0.6257], ["O", 0.8531, 0.8486, 0.7235], ["P", 0.24, 0.6704, 0.7911], ["O", 0.4747, 0.568, 0.9697], ["O", 0.3768, 0.5278, 0.926], ["O", 0.264, 0.9672, 0.8401], ["P", 0.137, 0.367, 0.6806], ["O", 0.5778, 0.676, 0.6767], ["O", 0.1546, 0.8291, 0.7306], ["O", 0.5422, 0.0245, 0.8755]]}, "definitions": "The barrier for holes is the channel's valence edge less the insulator's, and that for electrons is the insulator's conduction edge less the channel's. By our own rule, the glass's valence edge passes over one filled level for every 20 anions, which in oxides usually puts it 0.2 to 0.7 eV under the highest, and with nitrogen can put it further. Its conduction edge passes over up to as many empty levels that are spread over fewer than ten atoms.", "notes_on_the_results": {"why_null": "Most of this design's stacks have no gap, so charge can cross their interfaces and pin the line-up. The mean barriers are left null, as are those of each stack with no gap."}, "run_times": ["r²SCAN and HSE06 on the channel's crystal (4 atoms): 11 s on 16 vCPUs (Intel Xeon).", "melt, quench and vibrations of the glass with PET-MAD, 6 runs (107 atoms): 2,508 to 2,619 s each on 4 vCPUs (AMD EPYC).", "r²SCAN relaxation of the glass in the DFT code, 6 runs (107 atoms): 429 to 899 s each on 16 vCPUs (AMD EPYC, Intel Xeon).", "levels of the glass in the DFT code, once with HSE06 and twice with dielectric-dependent PBE0, 6 runs (107 atoms): 278 to 500 s each on 16 vCPUs (AMD EPYC, Intel Xeon).", "melt and quench of the insulator on the channel with PET-MAD, 10 runs (291 atoms): 682 to 1,903 s each on 16 vCPUs (AMD EPYC, Intel Xeon).", "r²SCAN relaxation of the stack in the DFT code, 10 runs (381 atoms): 729 to 1,370 s each on 16 vCPUs (AMD EPYC, Intel Xeon)."]}